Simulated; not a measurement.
{"formula": "Ce4N2Se3", "space_group": "C2/c", "property": "Bader charges", "method": {"name": "r²SCAN, with Bader's analysis of the density", "program": "our DFT code", "known_error": "In our tests on over 100 crystals, our DFT code's and VASP's mean charges of an element differed by 0.01 e in the median, and by about 0.3 e at most, in perchlorates, where our DFT code's match a calculation with all the electrons."}, "notes": ["Sites are numbered by element in the order of the structure's list, and are given only where an element's atoms differ by 0.05 e or more.", "A Bader charge is not an oxidation state: in a salt it's usually smaller, and in an alloy it also counts how the atoms share the space.", "Our own script averages the atoms' charges, and gives any maximum of the density on a bond between two like atoms of a non-metal or metalloid to those atoms.", "Electrons between the atoms, as in an electride, count as an atom's unless the density has a maximum there.", "The remaining notes are on the crystal's structure and ground state.", "r²SCAN leaves the 4f electron of trivalent Ce at the Fermi level, which can make an insulator a metal. A partly filled 4f shell has several states in r²SCAN, and a calculation can end in one that is up to 0.1 eV per atom above the lowest.", "r²SCAN can give a metal moments that are too large, or that the real one lacks, and can choose the wrong order."], "caution": "The crystal's structure or ground state is in some doubt; see the notes after the results.", "values": {"mean_charges_e": {"Ce": 1.81, "N": -1.66, "Se": -1.31}, "charges_of_unlike_sites_e": {"Ce1": 1.84, "Ce2": 1.79}, "mean_basin_volumes_Å3": {"Ce": 21.0, "N": 16.4, "Se": 34.0}}, "structure": {"cell": {"a": 13.172, "b": 10.21, "c": 6.511, "beta": 90.3}, "sites": [["Ce", "8f", 0.1257, 0.1815, 0.0285], ["Ce", "8f", 0.1648, 0.4239, 0.5757], ["N", "8f", 0.2056, 0.3749, 0.9168], ["Se", "4e", 0, 0.4021, 0.25], ["Se", "8f", 0.117, 0.1313, 0.5385]], "relaxed_in": "r²SCAN", "starting_structure": "a calculated one from the Materials Project"}, "ground_state": {"method": "r²SCAN", "program": "our DFT code", "energy_above_hull_meV_per_atom": 0, "magnetic_order": "ferromagnetic", "kind_of_order_is_decided_in_this_method": false}, "notes_on_the_results": {"notes": ["The remaining notes are on the crystal's structure and ground state.", "The magnetic order is undecided, since the lowest states are too close to rank with confidence.", "The ground state's bands, in r²SCAN, touch or overlap only slightly, and that functional can close a real gap."]}, "run_times": {"this_property": ["Our DFT code, r²SCAN single point with Bader charges (18 atoms, 224 k-points, spin-polarised): 7.6 min on 32 vCPUs (AMD EPYC)."]}}